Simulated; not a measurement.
{"formula": "Na2TlNpBr6", "space_group": "R3", "property": "relaxed structure and formation energy", "method": {"name": "r²SCAN+U (U = 1 eV on Np)", "program": "dft", "known_error": "On 18 oxides and halides of Np and Pu in our tests, each left out of the fit of its elements' energies, it missed measured formation enthalpies by 0.04 eV per atom on average, but, partly against estimated enthalpies, it put some halides 0.05 to 0.27 too low."}, "notes": ["A learned potential took the relaxation's first steps, and DFT finished it. No distortion of lower symmetry was looked for, except any that an order of spins or orbitals brings, so the crystal may be unstable against one.", "The values with spin–orbit coupling rest on a further run, with no atom moved and the spins started along c. All the others leave it out.", "The hull is built from a list of measured and predicted phases of these elements, in the same method. Most of those were relaxed by a learned potential and then loosely by DFT, which in a few left the potential's cell as it was.", "The energies of the metals with a U, and of O₂, F₂ and Cl₂, each have a shift that is fitted to measured formation enthalpies.", "In our tests on halides, partly against estimated enthalpies, the method favoured trivalent Np too much, by up to 0.25 eV per atom, which bears on the energy above the hull.", "A label such as Na1 counts that element's sites, in the structure's order.", "The formation energy is relative to bcc Na, hcp Tl, Np's fitted energy and solid Br₂.", "Our list of phases has no other structure of this formula, so none was compared.", "The moments on neptunium are the spins alone, without the orbital moment, which opposes the spin and is usually as large or larger. The real moments on neptunium, and their order, may be quite different, or they may vanish.", "Neptunium has no stable isotope, so this crystal is radioactive.", "The formation energy isn't corrected for spin–orbit coupling.", "In our tests on NpO₂ and PuO₂, the gap in r²SCAN+U was 0.9 to 1.4 eV too narrow (against the measured gaps in McCleskey et al., J. Appl. Phys. 113, 013515, 2013).", "r²SCAN+U can choose the wrong magnetic order, or give one to a crystal that really has none."], "caution": "Some of these results are doubtful; see the notes after them.", "values": {"formation_energy_eV_per_atom": -1.688, "energy_above_hull_meV_per_atom": 36, "band_gap_eV": 2.84, "gap_is_direct": false, "least_direct_gap_eV": 2.85, "density_g_per_cm3": 4.66, "volume_Å3_per_atom": 34.49, "magnetic_order": "ferromagnetic", "kind_of_order_is_decided_in_this_method": false, "net_moment_μB_per_formula_unit": 4.0, "band_gap_with_spin_orbit_eV": 2.79, "dimensions_of_bonding": 3, "is_polar": true, "nearest_neighbours_Å": {"Np–Br": 2.92, "Na–Br": 2.93, "Tl–Br": 3.24}, "neighbours": {"Na1": "6 Br (3 at 2.93 and 3 at 3.03 Å) [NaBr₆ octahedron, angles 82 to 97°]", "Na2": "6 Br (3 at 2.97 and 3 at 3.05 Å) [NaBr₆ octahedron, angles 78 to 98°]", "Tl": "6 Br (3 at 3.24 and 3 at 3.42 Å) [TlBr₆ octahedron, angles 77 to 108°]", "Np": "6 Br (3 at 2.92 and 3 at 2.93 Å) [NpBr₆ octahedron, angles 82 to 97°]", "Br1": "1 Np at 2.92 Å, 2 Na at 2.97 and 3.03 Å and 1 Tl at 3.42 Å", "Br2": "1 Np at 2.93 Å, 2 Na at 2.93 and 3.05 Å and 1 Tl at 3.24 Å"}, "lowest_mixture_of_other_formulas": [{"formula": "NaBr", "space_group": "Fm-3m", "share_of_atoms": 0.4, "formation_energy_eV_per_atom": -1.807, "structure_is_from": "the Materials Project"}, {"formula": "Tl2NpBr5", "space_group": "Pnma", "share_of_atoms": 0.4, "formation_energy_eV_per_atom": -1.516, "structure_is_by_analogy": true}, {"formula": "NpBr3", "space_group": "P6_3/m", "share_of_atoms": 0.2, "formation_energy_eV_per_atom": -1.975, "structure_is_from": "the Materials Project"}], "energy_above_that_mixture_meV_per_atom": 36}, "structure": {"cell": {"a": 7.575, "c": 20.817}, "sites": [["Na", "3a", 0, 0, 0], ["Na", "3a", 0, 0, 0.4874], ["Tl", "3a", 0, 0, 0.1985], ["Np", "3a", 0, 0, 0.6805], ["Br", "9b", -0.0044, 0.34, 0.4178], ["Br", "9b", 0.0178, 0.6108, 0.2551]], "relaxed_in": "r²SCAN+U (U = 1 eV on Np)", "before_relaxation": {"source": "a calculated one from the Alexandria database", "space_group": "R3", "cell": {"a": 7.637, "c": 21.15}, "sites": [["Na", "3a", 0, 0, 0], ["Na", "3a", 0, 0, 0.4876], ["Tl", "3a", 0, 0, 0.1963], ["Np", "3a", 0, 0, 0.6801], ["Br", "9b", 0.0024, 0.3462, 0.4177], ["Br", "9b", 0.0228, 0.6193, 0.2572]]}}, "notes_on_the_results": {"notes": ["Through its 6 Br, Na1 shares a face with 1 Tl, edges with 3 Np, and corners with 6 Na (Na–Br–Na 129 to 148°) and 3 Tl. Through its 6 Br, Na2 shares a face with 1 Np, edges with 3 Tl, and corners with 6 Na (Na–Br–Na 129 to 148°) and 3 Np. Through its 6 Br, Tl shares a face with 1 Na, edges with 3 Na, and corners with 3 Na and 6 Np. Through its 6 Br, Np shares a face with 1 Na, edges with 3 Na, and corners with 3 Na and 6 Tl.", "The magnetic order is undecided, since the lowest states are too close to rank with confidence. The spins lie 7.6 Å or more apart and hardly couple, so they would be paramagnetic at all but the lowest temperatures.", "Occupations of the f shells' natural orbitals, out of 1 for each spin, with U = 1 eV on Np: Np, majority 1.00 × 4, 0.04 × 2, 0.01 and minority 0.03 × 3, 0.01 × 3, 0.00. These 5f orbitals are found without spin–orbit coupling, which would mix them, so the real states are combinations of them.", "The electrons with a U may settle in several states, and this is the lowest that a search found in this cell.", "The band gap is indirect, from Γ to the zone-boundary point k = (0, 0, 1.5). Both edges of the gap belong to the majority spin. The least direct gap within one spin lies at Γ. Here k is in the reciprocal axes of the conventional cell."]}, "run_times": {"relaxation_and_ground_state": ["The learned potential PET-OMat, first guess at the structure, which DFT may not use (10 atoms): 9 s on 4 vCPUs (Intel Xeon).", "r²SCAN+U single point, 7 runs (spin-polarised): from 16 s (10 atoms, 25 k-points, light settings) to 1.7 min (10 atoms, 3×3×3 k-mesh) on 4 vCPUs, summing to 4.9 min.", "r²SCAN+U single point, 2 runs (20 atoms, 16 k-points, spin-polarised, light settings): 24 to 39 s each on 16 vCPUs (Intel Xeon).", "r²SCAN+U search for the lowest filling of the orbitals, 2 runs (10 atoms, 2×2×2 k-mesh, spin-polarised, light settings): 28 to 43 s each on 4 vCPUs (Intel Xeon).", "r²SCAN+U relaxation, 4 runs (spin-polarised): from 37 s (10 atoms, 3×3×3 k-mesh, 8 steps) to 4.5 min (20 atoms, 64 k-points, 2 steps) on 16 vCPUs, summing to 7.5 min.", "r²SCAN+U single point with band energies, 2 runs (10 atoms, 128 k-points, spin-polarised): 48 s (bands at 6 k-points) and 59 s (bands at 50 k-points) on 16 vCPUs (Intel Xeon).", "r²SCAN+U single point with band energies (10 atoms, 25 k-points, bands at 10 k-points, spin-polarised): 59 s on 4 vCPUs (Intel Xeon).", "r²SCAN+U+SOC single point with band energies (10 atoms, 25 k-points, bands at 10 k-points): 75 s on 16 vCPUs (Intel Xeon).", "Together these used 3.6 vCPU-hours."]}}